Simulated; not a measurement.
{"formula": "Cs2HgCl4", "space_group": "Pnma", "property": "the elastic constants, and the bulk, shear and Young's moduli", "method": {"name": "small strains, starting from the crystal as relaxed in LDA", "program": "our DFT code", "run_in": "LDA", "as_run": ["Our DFT code strained the relaxed crystal, in LDA."], "by_quantity": ["bulk modulus: LDA, Hill's mean"], "in_general": "The cell is strained slightly along each independent direction, its atoms are relaxed, and the elastic constants are read from the stresses, in the ground state's own method and magnetic order. The moduli are Hill's means for a dense polycrystal at 0 K. They say how a perfect crystal gives at first, and nothing of when it yields or breaks. Our DFT code, VASP or ABINIT gives the forces and stresses, and our own scripts fit the constants to them. Outside our DFT code they also relax the atoms, and they correct VASP's stress for its cutoff."}, "notes": ["Our DFT code strained the relaxed crystal, in LDA."], "caution": "Some of these results are doubtful; see the notes after them.", "values": {"bulk_modulus_in_GPa": 14, "shear_modulus_in_GPa": 4, "Young's_modulus_in_GPa": 11}, "structure": {"cell": {"a": 9.589, "b": 7.228, "c": 12.848}, "sites": [["Cs", "4c", 0.0205, 0.25, 0.1699], ["Cs", "4c", 0.3852, 0.25, 0.9186], ["Hg", "4c", 0.2864, 0.25, 0.5783], ["Cl", "4c", 0.0372, 0.25, 0.9019], ["Cl", "4c", 0.1785, 0.25, 0.4019], ["Cl", "8d", 0.1682, 0.521, 0.6541]], "relaxed_in": "LDA", "starting_structure": "a calculated one from the Materials Project"}, "notes_on_the_results": {"notes": ["Elastic constants in GPa (atoms relaxed under strains of about 1%, x along a and y in the plane of a and b): C₁₁ = 43.0, C₁₂ = 11.7, C₁₃ = 9.3, C₂₂ = 25.2, C₂₃ = 10.6, C₃₃ = 13.5, C₄₄ = 2.0, C₅₅ = 5.2, C₆₆ = 1.4.", "A polycrystal, by Hill's mean: bulk modulus 14.4 GPa, shear modulus 4.0 GPa, Young's modulus 10.9 GPa, Poisson's ratio 0.37. The crystal is so anisotropic that the mean is only a rough guide, since Reuss's and Voigt's bounds put the shear modulus between 2.9 and 5.1 GPa."]}, "run_times": {"this_calculation": ["Our DFT code, LDA relaxation in a fixed cell for the elastic constants, 7 runs (28 atoms, 24 k-points): from 7 s (1 step) to 56 s (5 steps) on 16 vCPUs, summing to 2.8 min."]}}